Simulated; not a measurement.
{"formula": "CuRh2S4", "space_group": "Fd-3m", "property": "relaxed structure and ground state", "method": {"name": "r²SCAN+D4", "program": "dft", "in_general": "The crystal is relaxed with density functional theory in a plane-wave PAW code, using r²SCAN+D4, with spin. That is r²SCAN, a meta-GGA functional, with the D4 correction for dispersion forces. DFT starts from a learned potential's guess (PET-MAD or PET-OMat) where that lies near the starting structure, and from the starting structure too where the guess goes far. A few collinear magnetic orders are tried wherever a moment survives, and the relaxation keeps the starting symmetry unless such an order lowers it. All this is at 0 K, for perfectly ordered crystals, without zero-point energy, spin–orbit coupling or a Hubbard U. D4 adds an attraction between pairs of atoms, whose strength goes by their elements, their numbers of neighbours and their estimated charges, and a term for triples. For many elements the pairs' strength can change abruptly with the number of neighbours, which put steps of up to 40 meV per atom in the energies of their measured crystals as we scaled the cells. Such steps turned up with Be, Na, Mg, K, Ca, Cr, Mn, Fe, Co, Ni, Rb, Sr, Tc, Ru, Pd, In, Sn, Cs, Ba, Eu, Re, Os, Tl and Pb, though seldom with some of them. Smaller ones, of up to about 7 meV per atom, also turned up with some of the other elements, most often Mo and W."}, "structure": {"origin_choice": 2, "cell": {"a": 9.764}, "sites": [["Cu", "8a", 0.125, 0.125, 0.125], ["Rh", "16d", 0.5, 0.5, 0.5], ["S", "32e", 0.2585, 0.2585, 0.2585]], "relaxed_in": "r²SCAN+D4", "starting_structure": "a measured one from the Crystallography Open Database", "before_relaxation": {"space_group": "Fd-3m", "origin_choice": 2, "cell": {"a": 9.791}, "sites": [["Cu", "8a", 0.125, 0.125, 0.125], ["Rh", "16d", 0.5, 0.5, 0.5], ["S", "32e", 0.259, 0.259, 0.259]]}}, "values": {"volume_Å3_per_atom": 16.62, "density_g_per_cm3": 5.67, "formation_energy_eV_per_atom": -0.586, "band_gap_eV": 0.0, "magnetic_order": "none"}, "measured": ["Measured at an unlisted temperature: a = 9.791 Å (Riedel et al., Journal of Solid State Chemistry, 1981; COD 9012150). The relaxed volume is 0.8% smaller. In the measured cell, the relaxed fractional coordinates put every atom within 0.01 Å of its measured place."], "notes_on_the_results": {"notes": ["Relaxed CuRh₂S₄: space group Fd-3m, 14 atoms in the primitive cell, 16.62 Å³ per atom, 5.67 g/cm³", "Neighbours: Cu has 4 S at 2.26 Å [CuS₄ tetrahedron]. Rh has 6 S at 2.36 Å [RhS₆ octahedron, angles 86 to 94°]. S has 1 Cu at 2.26 Å and 3 Rh at 2.36 Å. The shortest Rh–Rh distance is 3.45 Å.", "Formation energy: −0.586 eV per atom, from fcc Cu (space group Fm-3m), fcc Rh (space group Fm-3m) and orthorhombic S₈ (space group Fddd).", "Magnetism: no moments. No lower state came from starting with parallel or opposed spins.", "Band gap (r²SCAN+D4): none, so it is a metal. The density of states at the Fermi level, averaged over about 0.1 eV, is 0.74 per eV per atom."]}, "run_times": {"this_calculation": ["r²SCAN+D4 single point, 8 runs (14 atoms): from 5 s (5×5×5 k-mesh, light settings) to 12 s (5×5×5 k-mesh, spin-polarised, light settings) on 4 vCPUs (AMD EPYC), summing to 69 s.", "r²SCAN+D4 single point, 2 runs (28 atoms, 108 k-points, spin-polarised, light settings): 14 to 22 s each on 16 vCPUs.", "r²SCAN+D4 relaxation (14 atoms, 6×6×6 k-mesh, 5 steps): 7 s on 16 vCPUs (AMD EPYC).", "r²SCAN+D4 single point with band energies (14 atoms, 6×6×6 k-mesh, bands at 45 k-points): 13 s on 4 vCPUs (AMD EPYC).", "Together these used 17 vCPU-minutes."]}}